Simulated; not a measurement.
{"formula": "CsRbNpS3", "space_group": "C2/c", "property": "orbital make-up of the electronic states", "method": {"name": "r²SCAN+rVV10, with Löwdin's projections of the states", "program": "our DFT code", "known_error": "In our tests on 61 crystals, our DFT code and VASP agreed within 0.05 eV on a centre and 1 point on a share nine times in ten, but another choice of orbitals often changes a share by 10 to 60% of itself, and typically moves a centre by 0.1 eV, or by 0.3 for an early metal's d and 0.7 for a metal's p."}, "notes": ["Our DFT code projects the states on free atoms' orbitals, made orthogonal by Löwdin's method, and our own script averages over energy, so counts and shares are approximate.", "A shell's centre is the mean energy of the middle 80% of its filled states, over all its element's atoms, and its marks are the means around their 10% and 90% points. Its count includes its share of the bonds, so a formally empty shell has one too.", "Energies are from the valence-band top, and states are counted down to −12 eV, or −17 for Cs 5p, Rb 4p, Np 6d and S 3p. A shell may have gaps between its marks, so its centre is a mean and needn't be a level. Weight in a distant band can pull a mark far out, and the centre too.", "In reality the 5f states of Np are much changed by spin–orbit coupling and by correlation, which are left out, so their figures are only a rough guide.", "The shares of the highest filled and the lowest empty state are means over any states that are degenerate with them. Those within 0.3 eV can differ, since a flatter band nearby can outweigh that state.", "The rest of the states lies in shells that aren't named, such as most elements' outer s, or in no orbital, as between the atoms. Most metals' empty p shells aren't projected on, so their neighbours' counts and shares take in part of that weight.", "The empty d shell of Cs isn't projected on, so the other atoms' shares take in part of that weight.", "The d shell of Np is wide enough to take in part of the neighbours' states, so its weight in the filled states can be too high.", "These states are calculated without spin–orbit coupling, which would split Cs 5p and Rb 4p.", "The remaining notes are on the crystal's structure and ground state.", "A partly filled 5f shell has several states in r²SCAN, and a calculation can end in one that is up to 0.1 eV per atom above the lowest, with another gap and another ranking of the magnetic orders.", "The ground state's moments on neptunium are the spins alone, without the orbital moments that spin–orbit coupling brings. The real moments on neptunium, and their order, may be quite different, or they may vanish.", "r²SCAN puts the filled 5f levels of neptunium too high and the empty ones too low, so the real gap may be much wider than r²SCAN's.", "r²SCAN+rVV10 can choose the wrong magnetic order, or give one to a crystal that really has none."], "caution": "The crystal's structure or ground state is in some doubt; see the notes after the results.", "structure": {"cell": {"a": 7.63, "b": 15.776, "c": 7.261, "beta": 103.45}, "sites": [["Cs", "4e", 0, 0.2499, 0.25], ["Rb", "4e", 0, 0.5871, 0.25], ["Np", "4e", 0, 0.947, 0.25], ["S", "4e", 0, 0.787, 0.25], ["S", "8f", 0.2132, 0.0452, 0.5068]], "relaxed_in": "r²SCAN+rVV10", "starting_structure": "a calculated one from the Alexandria database"}, "values": {"filled_shells": {"Cs 5p": {"electrons_per_atom": 6.0, "centre_eV": -8.32, "lower_mark_eV": -8.4, "upper_mark_eV": -8.2}, "Rb 4p": {"electrons_per_atom": 6.0, "centre_eV": -10.47, "lower_mark_eV": -11.1, "upper_mark_eV": -10.2}, "Np 6d": {"electrons_per_atom": 2.4, "centre_eV": null, "lower_mark_eV": null, "upper_mark_eV": -1.3}, "Np 5f": {"electrons_per_atom": 3.9, "centre_eV": -0.76, "lower_mark_eV": -2.0, "upper_mark_eV": -0.2}, "S 3p": {"electrons_per_atom": 4.7, "centre_eV": -1.76, "lower_mark_eV": -2.9, "upper_mark_eV": -0.9}}, "shares_within_0.3_eV_of_the_valence_band_top_percent": {"Np 5f": 68, "S 3p": 25, "Np 6d": 3, "the rest": 4}, "shares_within_0.3_eV_of_the_conduction_band_bottom_percent": {"Np 5f": 80, "S 3p": 12, "Np 6d": 5, "the rest": 3}, "shares_of_the_highest_filled_state_percent": {"Np 5f": 65, "S 3p": 30, "Np 6d": 2, "the rest": 3}, "shares_of_the_lowest_empty_state_percent": {"Np 5f": 78, "S 3p": 15, "Np 6d": 3, "the rest": 3}, "other_spins_edge_below_the_valence_band_top_eV": 0.72, "other_spins_edge_above_the_conduction_band_bottom_eV": 1.14, "top_and_bottom_have_opposite_spins": false}, "ground_state": {"method": "r²SCAN+rVV10", "program": "our DFT code", "energy_above_hull_meV_per_atom": 96, "magnetic_order": "ferromagnetic", "kind_of_order_is_decided_in_this_method": false}, "notes_on_the_results": {"notes": ["Part of Np 6d lies far down, among the s bands, which pull its lower mark down to −11.6 eV, and can pull its centre too, which comes out at −3.57 eV, so neither is given as a value.", "The highest energy at which Cs 5p holds most of the states is −8.15 eV, and the next band begins 4.80 eV above that. The highest energy at which Rb 4p holds most of the states is −10.15 eV, and the next band begins 1.60 eV above that.", "The remaining notes are on the crystal's structure and ground state.", "The magnetic order is undecided, since the lowest states are too close to rank with confidence."]}, "run_times": {"this_property": ["Our DFT code, r²SCAN+rVV10 single point with density of states (12 atoms, 100 k-points, 648-point k-mesh for the density of states, spin-polarised): 3.5 min on 16 vCPUs (Intel Xeon)."]}}